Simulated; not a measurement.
{"formula": "ZrNb2B4", "space_group": "Immm", "property": "Bader charges", "method": {"name": "r²SCAN, with Bader's analysis of the density", "program": "our DFT code", "known_error": "In our tests on over 100 crystals, our DFT code's and VASP's mean charges of an element differed by 0.01 e in the median, and by about 0.3 e at most, in perchlorates, where our DFT code's match a calculation with all the electrons."}, "notes": ["Sites are numbered by element in the order of the structure's list, and are given only where an element's atoms differ by 0.05 e or more.", "A Bader charge is not an oxidation state: in a salt it's usually smaller, and in an alloy it also counts how the atoms share the space.", "Our own script averages the atoms' charges, and gives any maximum of the density on a bond between two like atoms of a non-metal or metalloid to those atoms.", "Electrons between the atoms, as in an electride, count as an atom's unless the density has a maximum there."], "structure": {"cell": {"a": 3.174, "b": 3.385, "c": 14.23}, "sites": [["Zr", "2a", 0, 0, 0], ["Nb", "4j", 0.5, 0, 0.1862], ["B", "4i", 0, 0, 0.4343], ["B", "4j", 0.5, 0, 0.366]], "relaxed_in": "r²SCAN", "starting_structure": "a calculated one, made by putting other elements into a structure from the Materials Project or the Crystallography Open Database and relaxing it with the learned potential PET-OMat"}, "values": {"mean_charges_e": {"Zr": 1.68, "Nb": 1.09, "B": -0.97}, "charges_of_unlike_sites_e": {"B1": -0.88, "B2": -1.05}, "mean_basin_volumes_Å3": {"Zr": 11.2, "Nb": 13.3, "B": 9.7}}, "ground_state": {"method": "r²SCAN", "program": "our DFT code", "energy_above_hull_meV_per_atom": 24, "magnetic_order": "none"}, "run_times": {"this_property": ["Our DFT code, r²SCAN single point with Bader charges (7 atoms, 1,296 k-points): 22 s on 4 vCPUs (AMD EPYC)."]}}